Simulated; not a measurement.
{"formula": "SrZrTaIr2", "space_group": "I-4m2", "property": "electric field gradients and quadrupole couplings", "method": {"name": "r²SCAN", "program": "dft", "known_error": "These runs use's own PAW data, which differ from the ground state's."}, "notes": ["The gradients are for atoms at rest. Vzz is the tensor's principal value of largest size. A coupling is the size of eQVzz/h, for the isotope's tabulated quadrupole moment Q (Stone, IAEA, INDC(NDS)-0833, 2021).", "Spin–orbit coupling is left out, which can move the gradients at and beside Ta and Ir. In our tests it moved some heavy elements' by next to nothing, and Bi's in Bi₂Se₃ by over half."], "caution": "Some of these results are doubtful; see the notes after them.", "structure": {"cell": {"a": 4.529, "c": 10.759}, "sites": [["Sr", "2a", 0, 0, 0], ["Zr", "2c", 0, 0.5, 0.25], ["Ta", "2d", 0, 0.5, 0.75], ["Ir", "4e", 0, 0, 0.3768]], "relaxed_in": "r²SCAN", "starting_structure": "a calculated one from the Alexandria database"}, "values": {"sites": {"Sr": {"Vzz_1e21_V_per_m2": 4.62, "asymmetry": 0.0, "isotope": "87Sr", "quadrupole_coupling_size_MHz": 34.1, "highest_NQR_line_MHz": 5.68}, "Zr": {"Vzz_1e21_V_per_m2": 12.8, "asymmetry": 0.0, "isotope": "91Zr", "quadrupole_coupling_size_MHz": 54.4, "highest_NQR_line_MHz": 16.3}, "Ta": {"Vzz_1e21_V_per_m2": 23.4, "asymmetry": 0.0, "isotope": "181Ta", "quadrupole_coupling_size_MHz": 1795, "highest_NQR_line_MHz": 385}, "Ir": {"Vzz_1e21_V_per_m2": -24.7, "asymmetry": 0.43, "Vzz_axis": "along c (towards a neighbouring Ir)", "isotope": "191Ir", "quadrupole_coupling_size_MHz": 487, "highest_NQR_line_MHz": 251}}}, "ground_state": {"method": "r²SCAN", "program": "dft", "energy_above_hull_meV_per_atom": 30, "magnetic_order": "none"}, "notes_on_the_results": {"notes": ["By Löwdin's projections in the DFT code, Ir's d orbitals hold 7.95 electrons, and dxy + dx²−y² − (dxz + dyz)/2 − dz² is 0.00, with z along the axis of Vzz. These counts move charge from anions to cations, so they compare only between sites with like neighbours, and to about 0.03 electron. A positive imbalance makes Vzz more positive, but uneven p orbitals, which aren't counted, often outweigh it.", "The gradient at Ir is less sure than the known error says.", "At Sr, Zr and Ta, a coarser mesh of k-points may change the gradient by up to a quarter, or by 0.04 × 10²¹ V/m² where it is small."]}, "run_times": {"this_property": ["r²SCAN single point with electric field gradients (5 atoms, 3,888 k-points): 2.4 min on 4 vCPUs (Intel Xeon).", "r²SCAN single point with electric field gradients on a coarser k-mesh as a check (5 atoms, 1,600 k-points): 33 s on 4 vCPUs (Intel Xeon).", "r²SCAN single point (5 atoms, 864 k-points): 22 s on 4 vCPUs (Intel Xeon).", "Together these used 13 vCPU-minutes."]}}